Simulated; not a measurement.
{"molecule": "Ti(NMe2)(OH)3", "what": "The cross section and rate for the ionisation of (dimethylamido)trihydroxotitanium by electrons, with its polarisability, in the gas", "formula": "C2H9NO3Ti", "ligands": {"NMe2": "dimethylamido", "OH": "hydroxo"}, "about": "Each species is calculated as one molecule in vacuum, in its lowest form found. Molecules are chosen to fill series, and some have never been made.", "series": ["The ions of M(NMe2)(OH)3, in the gas", "The ions of Ti(OH)3X, in the gas", "The ions of Ti(NMe2)X3, in the gas", "The ions of Ti(NMe2)₄₋ₙ(OH)ₙ, in the gas", "The ions of Ti(NMe2)(OH)ₙ, in the gas"], "method": {"structure": "The lowest form found of the neutral, a singlet, from starts that the learned potential OrbMol-v2 proposed. It was relaxed in ωB97X-D3(BJ), in PySCF.", "cross_section": "The binary-encounter-Bethe (BEB) model of Kim and Rudd (Phys. Rev. A 50, 3954), a formula with no fitted constant, on the binding and kinetic energies of Hartree–Fock orbitals from PySCF 2.15.1. Those are in def2-TZVP. The level with the largest share (99%) of the orbital that ωB97X-D3(BJ)'s ion lacks is moved to ωB97M-V's vertical ionisation energy, as is any that lies above that, and the others keep Hartree–Fock's energies, which are often too deep. The rates depend strongly on those levels, so they're rougher than the peak. It's the total over all the ions that a collision gives, but leaves out excitation followed by autoionisation. Orbitals of like energies are listed together. Atoms beyond Ne have that basis uncontracted, and SBKJC core potentials, after Huo and Kim (Chem. Phys. Lett. 319, 576). Ionisation from those cores is left out.", "on_G₀W₀'s_levels": "The same sum, on ωB97X-D3(BJ)'s orbitals in that basis, with their binding energies from PySCF's G₀W₀ (density-fitted, by analytic continuation), and with no level moved. Each estimates a band of the photoelectron spectrum, without spin–orbit coupling, though beyond about 20 eV a real band often breaks up into satellites. Levels that DFT puts deeper than 40 eV only keep DFT's energies, and are marked so. A level's make-up is Löwdin's, in the free atoms' orbitals.", "dipole_and_polarisability": "ωB97M-V without its VV10 term, in PySCF, with all electrons in x2c-TZVPPall and diffuse functions. The polarisability is the electronic part alone, from the dipole in small static fields."}, "checks_against_measurements": ["On 1 measured peak cross section of a transition metal's compound, BEB on Hartree–Fock's levels is off by 0.30 Å² (2.0%), but that is too few to judge. BEB on G₀W₀'s levels is off by 9.7%.", "The rates, and the cross sections away from the peak, aren't checked.", "On 23 measured first photoelectron bands of transition metals' compounds (mostly closed shells), G₀W₀ is off by a mean of 0.25 eV (2.6%) and at most 0.7 eV, which passes the limit of 5% that was set beforehand. Their deeper levels aren't checked.", "On 16 measured polarisabilities (of hydrides, halides, three metallocenes and OsO4), ωB97M-V is off by a mean of 0.31 Å³ (3.6%), which passes the limit of 6% that was set beforehand, as do its trends. It had no case like this one, so this counts as unchecked."], "vertical_ionisation_energy_eV": {"ωB97M-V": 8.38, "PBE0-D3(BJ)": 8.24, "r²SCAN-D4": 8.11, "B2GP-PLYP-D3(BJ)": 8.4, "CCSD(T)": 8.51}, "Hartree–Fock_orbitals_[binding_eV,kinetic_eV,electrons]": [[9.6, 43.3, 2, "moved to the ionisation energy"], [12.7, 47.8, 2], [13.0, 59.2, 2], [13.4, 57.6, 2], [13.7, 57.6, 2], [14.1, 39.4, 2], [14.1, 55.8, 4], [14.4, 59.9, 2], [14.7, 27.7, 2], [16.4, 34.8, 2], [16.8, 27.1, 2], [17.1, 32.5, 2], [18.1, 54.6, 6], [22.5, 40.7, 2], [25.9, 36.9, 2], [32.1, 48.0, 2], [35.0, 75.0, 6], [52.7, 66.0, 6], [83.0, 37.7, 2], [306.2, 436.0, 4], [422.8, 601.9, 2], [558.9, 794.4, 6]], "BEB_cross_section_Å²": {"10 eV": 0.272, "12 eV": 0.601, "15 eV": 1.54, "20 eV": 4.6, "30 eV": 9.66, "50 eV": 14.3, "70 eV": 15.7, "100 eV": 15.9, "200 eV": 13.3, "500 eV": 8.12, "1000 eV": 5.01}, "its_peak": {"eV": 86, "Å²": 16.0}, "BEB_rate_coefficient_for_Maxwellian_electrons_m³_per_s": {"kT = 2 eV": {"value": 3.6e-16, "with_the_methods'_highest_and_lowest_ionisation_energies": [3.4e-16, 4.2e-16]}, "kT = 3 eV": {"value": 2.6e-15, "with_the_methods'_highest_and_lowest_ionisation_energies": [2.5e-15, 2.9e-15]}, "kT = 5 eV": {"value": 1.7e-14, "with_the_methods'_highest_and_lowest_ionisation_energies": [1.7e-14, 1.8e-14]}, "kT = 10 eV": {"value": 9.6e-14, "with_the_methods'_highest_and_lowest_ionisation_energies": [9.5e-14, 9.8e-14]}}, "on_G₀W₀'s_levels": {"G₀W₀_levels_[binding_eV,kinetic_eV,electrons,make-up]": [[8.7, 47.2, 2, "61% N 2p"], [11.0, 61.5, 2, "93% O 2p"], [11.4, 53.2, 2, "42% O 2p, 25% N 2p"], [11.5, 60.6, 2, "84% O 2p"], [11.8, 61.9, 2, "85% O 2p"], [12.2, 57.7, 4, "73% O 2p"], [12.3, 62.3, 2, "79% O 2p"], [13.2, 34.7, 2, "52% C 2p, 32% H 1s"], [13.9, 28.1, 2, "59% C 2p, 38% H 1s"], [15.2, 36.1, 2, "46% C 2p, 28% N 2p"], [15.5, 29.1, 2, "48% C 2p, 25% H 1s"], [15.7, 36.0, 2, "41% C 2p, 21% H 1s"], [16.2, 57.3, 4, "66% O 2p"], [16.5, 52.3, 2, "63% O 2p"], [20.0, 41.9, 2, "32% H 1s, 23% C 2s"], [22.9, 38.2, 2, "48% C 2s, 31% H 1s"], [27.3, 48.6, 2, "43% N 2s, 26% C 2s"], [29.9, 75.6, 6, "74% O 2s"], [44.8, 64.8, 6, "96% Ti 3p", "DFT's"], [70.0, 37.0, 2, "96% Ti 3s", "DFT's"], [280.2, 435.5, 4, "99% C 1s", "DFT's"], [391.7, 601.4, 2, "100% N 1s", "DFT's"], [522.4, 793.8, 6, "100% O 1s", "DFT's"]], "BEB_cross_section_Å²": {"10 eV": 0.191, "12 eV": 0.632, "15 eV": 2.46, "20 eV": 6.36, "30 eV": 12.1, "50 eV": 17.1, "70 eV": 18.5, "100 eV": 18.5, "200 eV": 15.3, "500 eV": 9.28, "1000 eV": 5.7}, "its_peak": {"eV": 82, "Å²": 18.7}, "BEB_rate_coefficient_for_Maxwellian_electrons_m³_per_s": {"kT = 2 eV": 4.4e-16, "kT = 3 eV": 3.5e-15, "kT = 5 eV": 2.3e-14, "kT = 10 eV": 1.2e-13}, "agreement": "Its first level, at 8.68 eV, is 4% above ωB97M-V's vertical ionisation energy. Its peak is 17% above that on Hartree–Fock's levels, and its rate at kT = 3 eV is 33% above theirs."}, "in_ωB97M-V": {"dipole_moment_D": 1.35, "mean_polarisability_Å³": 12.9}, "atoms_in_ωB97X-D3(BJ)_Å": "Ti 0.000 0.000 0.000; C -1.059 2.641 0.642; N -1.269 1.368 -0.022; C -2.532 1.270 -0.727; H -0.096 2.642 1.174; H -1.056 3.477 -0.083; H -1.857 2.840 1.382; H -3.385 1.430 -0.041; H -2.645 0.273 -1.178; H -2.603 2.025 -1.534; O 1.102 0.175 -1.436; H 1.057 0.789 -2.174; O 0.976 0.168 1.522; H 1.045 -0.404 2.291; O -0.883 -1.578 -0.125; H -0.705 -2.341 -0.683", "run_times": ["ωB97X-D3(BJ) relaxations of a neutral species, with its vibrations, and its single points in four functionals and with spin–orbit coupling, and its ions at that structure, its Hartree–Fock orbitals and its dipole in small fields, in PySCF (16 atoms): 682 s on 8 vCPUs (AMD EPYC).", "ωB97X-D3(BJ) single points of a neutral and its cation, with the neutral's Hartree–Fock orbitals and G0W0 levels, in PySCF (16 atoms): 179 s on 8 vCPUs (AMD EPYC)."]}